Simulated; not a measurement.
{"formula": "LaBiO3", "space_group": "R-3", "property": "Seebeck coefficient against doping and temperature", "of": {"carriers": "holes"}, "method": {"name": "Boltzmann equation at a constant relaxation time, on r²SCAN's bands with spin–orbit coupling", "program": "The DFT code and BoltzTraP2 26.3.1", "known_error": "In our only tests with gaps over 1 eV in r²SCAN, on three oxides and TiCoSb, whose gaps reach 2.2 eV, it fell short of all 14 measured coefficients, typically by a third."}, "notes": ["BoltzTraP2 interpolated the bands from 172 k-points that symmetry leaves distinct, and misses further points near the edges by about 1 meV.", "Each mass is that of one parabolic band with as many holes and the same conductivity or Seebeck coefficient.", "While one sign of carrier conducts, the coefficient depends on how the relaxation time changes with energy, and not on its length. The second set of values has scattering in proportion to the density of states, which in doped crystals missed measurements by more, nearly always falling short, and sometimes had the wrong sign.", "Doping only moves the Fermi level in the static crystal's bands, which is crude at 10²¹ per cm³. Phonon drag and polarons are left out, and whether the crystal can be so doped or so heated isn't calculated.", "The remaining notes are on the crystal's structure and ground state.", "With spin–orbit coupling a gap in r²SCAN is usually too narrow, so it needn't be nearer the real one than the gap without."], "caution": "Some of these results are doubtful; see the notes after them.", "structure": {"cell": {"a": 6.328, "c": 14.963}, "sites": [["La", "6c", 0, 0, 0.1304], ["Bi", "6c", 0, 0, 0.3525], ["O", "18f", 0.0354, 0.2782, 0.7429]], "relaxed_in": "r²SCAN", "starting_structure": "a calculated one from the Alexandria database"}, "values": {"net_doping_per_cm3": [1e+18, 1e+19, 1e+20, 1e+21], "seebeck_coefficient_microvolt_per_K": {"300 K": [659, 461, 267, 99], "600 K": [746, 547, 350, 161], "900 K": [791, 593, 395, 200]}, "seebeck_coefficient_with_scattering_by_density_of_states_microvolt_per_K": {"300 K": [593, 396, 204, 53], "600 K": [690, 491, 295, 111], "900 K": [749, 550, 353, 164]}, "seebeck_coefficient_by_axis_microvolt_per_K": {"a": {"300 K": [659, 461, 267, 94], "600 K": [738, 540, 342, 150], "900 K": [779, 581, 383, 187]}, "c": {"300 K": [663, 466, 286, 277], "600 K": [887, 689, 493, 299], "900 K": [902, 703, 505, 302]}}, "conductivity_over_relaxation_time_1e18_per_ohm_m_s": {"300 K": [0.01, 0.1, 0.99, 7.8], "600 K": [0.0068, 0.067, 0.66, 5.6], "900 K": [0.0048, 0.048, 0.47, 4.2]}, "conductivity_over_relaxation_time_by_axis_1e18_per_ohm_m_s": {"a": {"300 K": [0.015, 0.15, 1.5, 11], "600 K": [0.0096, 0.096, 0.94, 7.8], "900 K": [0.0065, 0.065, 0.64, 5.6]}, "c": {"300 K": [0.00072, 0.0071, 0.065, 0.56], "600 K": [0.001, 0.01, 0.11, 1.2], "900 K": [0.0014, 0.014, 0.14, 1.5]}}, "fermi_level_below_the_valence_band_top_eV": {"300 K": [-0.14, -0.08, -0.01, 0.07], "600 K": [-0.34, -0.22, -0.1, 0.04], "900 K": [-0.57, -0.39, -0.21, -0.02]}, "conductivity_mass_in_electron_masses": {"300 K": [2.8, 2.8, 2.8, 3.6], "600 K": [4.2, 4.2, 4.3, 5.0], "900 K": [5.9, 5.9, 5.9, 6.7]}, "seebeck_mass_in_electron_masses": {"300 K": [3.6, 3.6, 3.6, 3.5], "600 K": [3.5, 3.5, 3.5, 3.4], "900 K": [3.3, 3.3, 3.3, 3.2]}, "highest_power_factor_over_relaxation_time_1e10_W_per_m_K2_s": {"300 K": 9.3, "600 K": 15, "900 K": 17}, "doping_at_that_power_factor_per_cm3": {"300 K": 4e+20, "600 K": 8e+20, "900 K": 1e+21}, "seebeck_coefficient_at_that_power_factor_microvolt_per_K": {"300 K": 161, "600 K": 182, "900 K": 200}, "gap_of_these_bands_eV": 3.16}, "ground_state": {"method": "r²SCAN", "program": "dft", "energy_above_hull_meV_per_atom": 84, "magnetic_order": "none"}, "notes_on_the_results": {"notes": ["The bands have a gap of 3.16 eV, against a gap of 3.33 eV without spin–orbit coupling. r²SCAN puts empty f bands too low and filled ones too high, so these results would be unreliable if the narrow f bands of La lay near a band edge, which this calculation doesn't tell.", "Within 0.3 eV of their top, the valence bands have maxima at the zone-boundary point k = (0, 0, 1.5) (one valley) and at the zone-boundary point k = (0, 0, 1.5) (one valley, 0.21 eV lower). Here k is in the reciprocal axes of the conventional cell. Valleys with a barrier of under 15 meV between them count as one.", "The values without an axis are for grains of all orientations side by side. It can conduct under 5% as well along c as it does at best, so the coefficient there is of little use.", "The highest power factor is sought among the dopings of 10¹⁷ to 10²¹ per cm³ that give the coefficient the carriers' own sign, and leave the Fermi level within 0.5 eV of the gap. At 900 K it is still rising at one of those limits.", "The remaining notes are on the crystal's structure and ground state.", "Another structure of this formula, one built by analogy with a form of LaAsO₃, in space group P2_1/m, lies 5 meV per atom below the crystal.", "Without spin–orbit coupling, a wide gap in r²SCAN of an oxide of Bi is typically within about 10% of the measured edge of absorption."]}, "run_times": {"this_property": ["r²SCAN+SOC single point with band energies, 3 runs (10 atoms, 4×4×4 k-mesh): from 11 s (bands at 48 k-points) to 22 s (bands at 120 k-points) on 16 vCPUs (AMD EPYC), summing to 45 s.", "BoltzTraP2, band interpolation and Boltzmann transport (10 atoms, 8 bands, 172 irreducible k-points): 7 s on 4 vCPUs (AMD EPYC).", "BoltzTraP2, band interpolation and search for valleys (10 atoms, 8 bands, 172 irreducible k-points): 3 s on 4 vCPUs (AMD EPYC).", "Together these used 13 vCPU-minutes."]}}